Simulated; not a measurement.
{"formula": "TaSe2", "space_group": "P6_3/mmc", "property": "vacancy", "of": {"defect": "Ta vacancy", "charge": 0}, "method": {"name": "r²SCAN+rVV10 supercell, relaxed in a fixed cell", "program": "dft", "known_error": "In 25 pure metals the vacancy's energy was 0.3 eV from the measured one on average and up to 1.1 eV off; no alloy or metallic compound was checked, and of magnetic compounds only two oxides, whose O vacancies were 0.3 and 0.9 eV too high."}, "notes": ["An element's sites are numbered in the order in which the structure lists them.", "The values leave out spin–orbit coupling.", "The remaining notes are on the crystal's structure and ground state.", "The magnetic orders were compared without spin–orbit coupling, which is strong on Ta, and can change which is lowest.", "r²SCAN+rVV10 can give a metal moments that are too large, or that the real one lacks, and can choose the wrong order."], "values": {"formation_energy_with_its_atom_put_in_its_element_eV": null, "element_as": null, "change_of_net_moment_muB": null}, "structure": {"cell": {"a": 3.47, "c": 25.371}, "sites": [["Ta", "2a", 0, 0, 0], ["Ta", "2b", 0, 0, 0.25], ["Se", "4f", "1/3", "2/3", 0.0646], ["Se", "4f", "1/3", "2/3", 0.6848]], "relaxed_in": "r²SCAN+rVV10", "starting_structure": "a calculated one from the Materials Project"}, "ground_state": {"method": "r²SCAN+rVV10", "program": "dft", "energy_above_hull_meV_per_atom": 9, "magnetic_order": "antiferromagnetic"}, "notes_on_the_results": {"notes": ["Its energy isn't settled. The crystal itself has a lower form, into which the defect lets it relax. With the atom put back, the supercell of 144 atoms relaxes to 4 meV per atom under the crystal, or 0.53 eV in all. There Ta has moved furthest, by 0.24 Å, and to within 0.1 Å the space group is Pm. In a metal, so small a gain may come from the sampling of k-points. In a supercell of 144 atoms that repeats every 10.4 Å, the calculation gave 3.16 eV for the vacancy on Ta1, against bcc Ta (space group Im-3m). The vacancy is set against the supercell relaxed without it, which lies 0.53 eV under the undistorted crystal. The cell's net moment changed by 0.23 μB. A lone vacancy's energy in this crystal may be very different, so nothing here counts as a value. A learned potential (PET-OMat) gave DFT its first guess.", "The remaining notes are on the crystal's structure and ground state.", "The crystal lies 9 meV per atom above another structure of this formula, a measured one (COD 2310532) in space group P6_3/mmc too but with its atoms arranged differently."]}, "run_times": {"this_property": ["Choice of a supercell: 2 s on 16 vCPUs (AMD EPYC).", "The learned potential PET-OMat, relaxations of a supercell with a vacancy (143 atoms, 3 defect positions): 64 s on 16 vCPUs (AMD EPYC).", "r²SCAN+rVV10 relaxation in a fixed cell, 2 runs (8 k-points, spin-polarised): 11 min (144 atoms, 9 steps) and 19 min (143 atoms, 14 steps) on 16 vCPUs (AMD EPYC).", "r²SCAN+rVV10 single point, 3 runs (spin-polarised): from 46 s (48 atoms, 24 k-points) to 5.8 min (143 atoms, 8 k-points) on 16 vCPUs (AMD EPYC), summing to 8.9 min.", "r²SCAN+rVV10 single point, 2 runs (48 k-points, spin-polarised): 15 min (144 atoms) and 16 min (143 atoms) on 32 vCPUs (Intel Xeon).", "Together these used 28 vCPU-hours.", "Its runs, timed or not, include those on the perfect crystal, but not any shared ones behind its element's energy."]}}